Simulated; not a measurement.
{"formula": "MoBr3", "space_group": "P6_3/mcm", "property": "lattice thermal conductivity", "of": {"temperature_K": 300}, "method": {"name": "the phonons' Boltzmann equation with three-phonon, four-phonon and isotope scattering but none by spins, and wave-like tunnelling between branches, on forces from r²SCAN+U+rVV10", "program": "The DFT code, phono3py 4.13 and FourPhonon 1.3, with our own scripts for the force constants", "known_error": "In our test of r²SCAN+rVV10 near 300 K on 14 crystals of layers or chains, and none of molecules, it was typically a factor of 1.4 from the measured value, and mostly too high. None of those was a metal or a magnet, or held hydrogen."}, "notes": ["The conductivity is a mean over directions, for the perfect lattice as it is at 0 K, whether or not that survives to this temperature.", "The force constants were fitted to the forces in 78 randomly displaced supercells, with Born charges found by perturbation theory with PBEsol+U, on the crystal as relaxed in that, with a U of 4.38 eV on Mo.", "Across weak bonds the value is the least sure: in three layered crystals, other random supercells moved it by 11 to 24%, and the ratio of the best direction to the worst by up to 37%.", "The forces are those of the antiferromagnetic state that was calculated, at 0 K. Heat that the spins carry is left out, and so is their scattering of phonons. That scattering would lower the lattice's part, above all where the spins are disordered. In our test at 300 K, MnF₂, MnO and MnTe, and NiO and Fe₂O₃ with a U, came out at 0.7 to 1.4 times their measured conductivities, but Cr₂O₃ at 3.4 times.", "The strongest bonds set the cubic forces' share, which says little of a loosely held atom.", "The carriers' medians are weighted by the heat that each mode carries, and that of the free path needn't be the product of the other two. These medians follow whichever modes still carry the heat, so more scattering can raise them.", "The carriers' speed along a direction is only its part that way, and the figures that name no direction are of the mean.", "Branches are counted from the lowest at each wavevector.", "The phonons' mesh has 1,331 wavevectors, and a listed mode's share of the heat is that of all its equivalent wavevectors together. The modes nearest Γ also stand for the longer waves that the mesh misses, so their shares, and those of the lowest frequencies, depend on the mesh. The four-phonon rates are sampled at random, so the lifetime and share of a mode that is scattered mostly that way can be far off.", "Tunnelling between branches is in the conductivity, and is left out of the shares of the heat and of the medians.", "The grains' walls are taken to scatter every phonon. The values by axis within one grain include tunnelling.", "The heat capacity and the diffusivity too are the vibrations' alone.", "Wavevectors q are in the reciprocal axes of the conventional cell.", "The remaining notes are on the crystal's structure and ground state.", "A real form can lie above another if it is made at high pressure or temperature. DFT can also misrank two forms, as r²SCAN puts rutile above anatase, and hcp Co above bcc.", "r²SCAN+U+rVV10 can choose the wrong magnetic order, or give one to a crystal that really has none."], "caution": "Some of these results are doubtful; see the notes after them.", "values": {"conductivity_W_per_m_K": 3.9, "conductivity_by_axis_W_per_m_K": {"a": 0.56, "b": 0.56, "c": 11}, "isotopically_pure_conductivity_W_per_m_K": 4.1, "conductivity_in_100_nm_grains_W_per_m_K": 3.1, "conductivity_by_axis_within_one_100_nm_grain_W_per_m_K": {"a": 0.49, "b": 0.49, "c": 8.3}, "frequency_below_which_heat_is_carried_in_100_nm_grains_cm-1": {"50%": 55, "90%": 218}, "percent_of_heat_by_the_lowest_three_branches_in_100_nm_grains": 43, "lattice_thermal_diffusivity_mm2_per_s": 2.9, "isochoric_heat_capacity_MJ_per_m3_K": 1.33, "heat_carriers": {"median_free_path_nm": 16, "median_speed_km_per_s": 2.2, "median_lifetime_ps": 6.7, "percent_of_heat_capacity_that_carries_half_the_heat": 4.0}, "heat_carriers_along_the_best_direction": {"median_speed_km_per_s": 2.6, "median_lifetime_ps": 6.5, "percent_of_heat_capacity_that_carries_half_the_heat": 3.1}, "heat_carriers_along_the_worst_direction": {"median_speed_km_per_s": 0.87, "median_lifetime_ps": 7.6, "percent_of_heat_capacity_that_carries_half_the_heat": 1.1}, "frequency_below_which_heat_is_carried_cm-1": {"50%": 48, "90%": 217}, "percent_of_heat_by_frequency_cm-1": {"0 to 25": 27, "25 to 50": 30, "50 to 75": 13, "75 to 100": 7, "100 to 125": 2, "125 to 150": 2, "150 to 175": 4, "175 to 200": 2, "200 to 225": 9, "225 to 250": 5, "over 250": 1}, "percent_of_heat_by_branch": {"1": 19, "2": 15, "3": 18, "4": 7, "5": 2, "6": 7, "7 to 24": 32}, "modes_that_carry_the_most_heat": [{"branch": 3, "at": "q = (1/11, 0, 1/11)", "equivalent_wavevectors": 12, "frequency_cm-1": 17, "speed_km_per_s": 3.4, "lifetime_ps": 48, "percent_of_heat": 3.6}, {"branch": 1, "at": "q = (2/11, 1/11, 1/11)", "equivalent_wavevectors": 24, "frequency_cm-1": 18, "speed_km_per_s": 3.1, "lifetime_ps": 24, "percent_of_heat": 2.3}, {"branch": 3, "at": "q = (1/11, 0, 2/11)", "equivalent_wavevectors": 12, "frequency_cm-1": 33, "speed_km_per_s": 3.4, "lifetime_ps": 31, "percent_of_heat": 1.9}, {"branch": 1, "at": "q = (3/11, 2/11, 1/11)", "equivalent_wavevectors": 24, "frequency_cm-1": 19, "speed_km_per_s": 2.8, "lifetime_ps": 22, "percent_of_heat": 1.6}, {"branch": 1, "at": "q = (4/11, 1/11, 1/11)", "equivalent_wavevectors": 24, "frequency_cm-1": 20, "speed_km_per_s": 2.8, "lifetime_ps": 22, "percent_of_heat": 1.6}, {"branch": 1, "at": "q = (4/11, 2/11, 1/11)", "equivalent_wavevectors": 24, "frequency_cm-1": 20, "speed_km_per_s": 2.7, "lifetime_ps": 23, "percent_of_heat": 1.5}, {"branch": 2, "at": "q = (2/11, 0, 1/11)", "equivalent_wavevectors": 12, "frequency_cm-1": 17, "speed_km_per_s": 3.1, "lifetime_ps": 27, "percent_of_heat": 1.4}, {"branch": 1, "at": "q = (3/11, 1/11, 1/11)", "equivalent_wavevectors": 24, "frequency_cm-1": 19, "speed_km_per_s": 2.9, "lifetime_ps": 16, "percent_of_heat": 1.4}], "heat_capacity_weighted_anharmonic_linewidth_percent_of_frequency": 1.4, "cubic_forces_at_classical_thermal_displacements_percent_of_harmonic": 21, "four_phonon_percent_of_heat_carrying_phonons_scattering": 27, "tunnelling_percent_of_conductivity": 1}, "structure": {"cell": {"a": 6.557, "c": 6.422}, "sites": [["Mo", "2b", 0, 0, 0], ["Br", "6g", 0.3158, 0, 0.25]], "relaxed_in": "r²SCAN+U+rVV10 (U = 2.7 eV on Mo)", "starting_structure": "a calculated one from the Materials Project"}, "ground_state": {"method": "r²SCAN+U+rVV10", "program": "dft", "energy_above_hull_meV_per_atom": 31, "magnetic_order": "antiferromagnetic"}, "notes_on_the_results": {"notes": ["The conductivity would be 50% higher without four-phonon scattering, and 5% lower in the relaxation-time approximation.", "Our own correction for the longest sound waves, which phono3py's mesh samples poorly, gives 3% of the conductivity.", "By the fitted force constants, the lowest optical mode at Γ is 50 cm⁻¹, moving the atoms mostly perpendicular to c, with 100% of its kinetic energy on Br; and the lowest mode of the waves that double the cell, at M, is 12 cm⁻¹, moving the atoms mostly along c, with 71% of its kinetic energy on Br and 29% on Mo. Under 40 cm⁻¹ the fit can be off by tens of cm⁻¹, and can hide a weak instability. A mode can be low because its atoms are heavy, so these shares needn't show which atom is held most loosely.", "A separate calculation of its harmonic spectrum, by frozen waves, found no imaginary mode at its own wavevectors.", "The remaining notes are on the crystal's structure and ground state.", "The crystal's relaxation moved far from the starting structure.", "The crystal lies 31 meV per atom above another structure of this formula, one built by analogy with a form of CrBr₃, in space group R-3.", "A U works against bonds between atoms of Mo or W, and favours moments in their place. In this crystal, atoms of Mo or W have moments, and their polyhedra share edges or faces. Not all such neighbours really bond. But if these do, their moments, their couplings and the gap may be false, and a form with shorter bonds may be more stable.", "The gap in r²SCAN+U+rVV10 may be too narrow, but a U on Mo or W can also open a gap in a crystal that is really a metal."]}, "run_times": {"this_property": ["Drawing of randomly displaced supercells: 1 s on 4 vCPUs (AMD EPYC).", "r²SCAN+U+rVV10 single point, 78 runs (spin-polarised): from 7 s (24 atoms, 2×2×2 k-mesh) to 34 s (40 atoms, 4 k-points) on 16 vCPUs (AMD EPYC), summing to 18 min.", "r²SCAN+U+rVV10 single point, 4 runs (24 atoms, 4 k-points, spin-polarised): 23 to 24 s each on 4 vCPUs (AMD EPYC), summing to 95 s.", "PBEsol+U single point (8 atoms, 4×4×4 k-mesh, spin-polarised): 8 s on 4 vCPUs (AMD EPYC).", "PBEsol+U relaxation (8 atoms, 4×4×4 k-mesh, spin-polarised, 7 steps): 18 s on 4 vCPUs (AMD EPYC).", "PBEsol+U relaxation (8 atoms, 6×6×6 k-mesh, spin-polarised, 2 steps): 8 s on 16 vCPUs (AMD EPYC).", "PBEsol+U single point with band energies, 4 runs (8 atoms, 6×6×6 k-mesh, spin-polarised): from 22 s (bands at 7 k-points) to 28 s (bands at 31 k-points) on 4 vCPUs (AMD EPYC), summing to 1.8 min.", "PBEsol+U DFPT permittivity and Born charges with their ground state (8 atoms, 4×4×4 k-mesh, further k-points of its own for the field's response, spin-polarised): 19 s on 16 vCPUs (AMD EPYC).", "phono3py and FourPhonon, phonon Boltzmann transport with three-phonon scattering and randomly sampled four-phonon processes, after a fit of force constants to given forces (8 atoms, 1,331 three-phonon q-points): 2.8 min on 16 vCPUs (AMD EPYC).", "Together these used 5.9 vCPU-hours."]}}